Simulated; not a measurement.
{"series": "Ions by the loss of Cl from WF₄₋ₙClₙ, in the gas", "what_changes": "the number of F ligands that Cl replaces, n", "about": "These values are gathered from the members' own records, and the series may have further members that aren't given here. A pair of members is compared in the methods that have both. The methods disagree on it if two put it in opposite orders, each by more than any stated margin, and it's otherwise too close to tell if one is within that margin. Signs are counted likewise. A percentage is null where the mean size is within the margin. Agreement between methods doesn't show that they're right.", "quantities": [{"quantity": "the threshold at 0 K of dissociative attachment, with the electron on what is lost, in eV", "methods_and_checks": ["A threshold is the least energy that an electron has to bring for the parts at rest, with no barrier or resonance calculated, and a negative one means that the step gives out energy. Single points in PySCF, in a triple-zeta basis with diffuse functions (quadruple zeta for CCSD(T)), on ωB97X-D3(BJ) structures, with a shared spin–orbit shift and, unless the value is vertical, zero-point energy. A member may never have been made. Each ion has the lowest form that any start reached. Other isomers weren't searched for, and may lie lower. Thresholds of attachment aren't checked against measurements."], "members": [{"member": "e⁻ + WF3Cl → WF3 + Cl⁻", "note": "The triplet of WF3Cl lies too close to its singlet to be sure of its spin. The doublet of WF3 lies too close to its quartet to be sure of its spin.", "ωB97M-V": 0.31, "PBE0-D3(BJ)": 0.19, "r²SCAN-D4": 0.45, "B2GP-PLYP-D3(BJ)": 0.38, "CCSD(T)": 0.3}, {"member": "e⁻ + WF2Cl2 → WF2Cl + Cl⁻", "ωB97M-V": 0.15, "PBE0-D3(BJ)": 0.2, "r²SCAN-D4": 0.3, "B2GP-PLYP-D3(BJ)": 0.25, "CCSD(T)": 0.1}, {"member": "e⁻ + WFCl3 → WFCl2 + Cl⁻", "ωB97M-V": 0.2, "PBE0-D3(BJ)": 0.28, "r²SCAN-D4": 0.39, "B2GP-PLYP-D3(BJ)": 0.34, "CCSD(T)": 0.17}, {"member": "e⁻ + WCl4 → WCl3 + Cl⁻", "ωB97M-V": 0.21, "PBE0-D3(BJ)": 0.32, "r²SCAN-D4": 0.45, "B2GP-PLYP-D3(BJ)": 0.4, "CCSD(T)": 0.21}], "agreement": {"margin": 0.05, "all methods": {"on_each_member's_sign": {"agree": 4, "disagree": 0}, "on_each_pair's_order": {"agree": 1, "disagree": 2, "too_close_to_tell": 3}}, "PBE0-D3(BJ) against ωB97M-V": {"on_each_member's_sign": {"agree": 4, "disagree": 0}, "on_each_pair's_order": {"agree": 1, "disagree": 2, "too_close_to_tell": 3}, "mean_difference": 0.03, "mean_absolute_difference_as_percent_of_the_mean_size": 41.4, "mean_absolute_difference_in_changes_between_members_as_percent_of_their_mean_size": 146.9}, "r²SCAN-D4 against ωB97M-V": {"on_each_member's_sign": {"agree": 4, "disagree": 0}, "on_each_pair's_order": {"agree": 3, "disagree": 0, "too_close_to_tell": 3}, "mean_difference": 0.18, "mean_absolute_difference_as_percent_of_the_mean_size": 82.8, "mean_absolute_difference_in_changes_between_members_as_percent_of_their_mean_size": 69.4}, "B2GP-PLYP-D3(BJ) against ωB97M-V": {"on_each_member's_sign": {"agree": 4, "disagree": 0}, "on_each_pair's_order": {"agree": 2, "disagree": 0, "too_close_to_tell": 4}, "mean_difference": 0.125, "mean_absolute_difference_as_percent_of_the_mean_size": 57.5, "mean_absolute_difference_in_changes_between_members_as_percent_of_their_mean_size": 81.6}, "CCSD(T) against ωB97M-V": {"on_each_member's_sign": {"agree": 4, "disagree": 0}, "on_each_pair's_order": {"agree": 4, "disagree": 0, "too_close_to_tell": 2}, "mean_difference": -0.0225, "mean_absolute_difference_as_percent_of_the_mean_size": 10.3, "mean_absolute_difference_in_changes_between_members_as_percent_of_their_mean_size": 34.7}}}, {"quantity": "the threshold at 0 K of dissociative ionisation, in eV", "methods_and_checks": ["A threshold is the least energy that an electron has to bring for the parts at rest, with no barrier or resonance calculated, and a negative one means that the step gives out energy. Single points in PySCF, in a triple-zeta basis with diffuse functions (quadruple zeta for CCSD(T)), on ωB97X-D3(BJ) structures, with a shared spin–orbit shift and, unless the value is vertical, zero-point energy. A member may never have been made. Each ion has the lowest form that any start reached. Other isomers weren't searched for, and may lie lower. The check that follows covers only the members that are marked as within it. On 16 measured thresholds of dissociative ionisation (of halomethanes, three hydrides and three carbonyls), ωB97M-V is off by a mean of 0.25 eV (2.1%), which passes the limit of 3% that was set beforehand, as do its trends."], "members": [{"member": "e⁻ + WF3Cl → WF3⁺ + Cl + 2 e⁻", "note": "The methods disagree on the spin of WF3⁺: the triplet is lower in PBE0-D3(BJ) and B2GP-PLYP-D3(BJ), by up to 0.09 eV. The relaxed WF3⁺ is taken as the singlet in every method. The triplet of WF3Cl lies too close to its singlet to be sure of its spin. Its own record has more doubts.", "ωB97M-V": 12.27, "PBE0-D3(BJ)": 12.23, "r²SCAN-D4": 12.29, "B2GP-PLYP-D3(BJ)": 12.32, "CCSD(T)": 12.33}, {"member": "e⁻ + WF2Cl2 → WF2Cl⁺ + Cl + 2 e⁻", "note": "The singlet of WF2Cl⁺ lies too close to its triplet to be sure of its spin.", "ωB97M-V": 12.15, "PBE0-D3(BJ)": 12.11, "r²SCAN-D4": 12.12, "B2GP-PLYP-D3(BJ)": 12.09, "CCSD(T)": 12.04}, {"member": "e⁻ + WFCl3 → WFCl2⁺ + Cl + 2 e⁻", "note": "The singlet of WFCl2⁺ lies too close to its triplet to be sure of its spin.", "ωB97M-V": 12.12, "PBE0-D3(BJ)": 12.08, "r²SCAN-D4": 12.09, "B2GP-PLYP-D3(BJ)": 12.06, "CCSD(T)": 12.02}, {"member": "e⁻ + WCl4 → WCl3⁺ + Cl + 2 e⁻", "note": "The singlet of WCl3⁺ lies too close to its triplet to be sure of its spin.", "ωB97M-V": 12.11, "PBE0-D3(BJ)": 12.07, "r²SCAN-D4": 12.09, "B2GP-PLYP-D3(BJ)": 12.05, "CCSD(T)": 11.99}], "agreement": {"margin": 0.05, "all methods": {"on_each_member's_sign": {"agree": 4, "disagree": 0}, "on_each_pair's_order": {"agree": 3, "disagree": 0, "too_close_to_tell": 3}}, "PBE0-D3(BJ) against ωB97M-V": {"on_each_member's_sign": {"agree": 4, "disagree": 0}, "on_each_pair's_order": {"agree": 3, "disagree": 0, "too_close_to_tell": 3}, "mean_difference": -0.04, "mean_absolute_difference_as_percent_of_the_mean_size": 0.3, "mean_absolute_difference_in_changes_between_members_as_percent_of_their_mean_size": 0.0}, "r²SCAN-D4 against ωB97M-V": {"on_each_member's_sign": {"agree": 4, "disagree": 0}, "on_each_pair's_order": {"agree": 3, "disagree": 0, "too_close_to_tell": 3}, "mean_difference": -0.015, "mean_absolute_difference_as_percent_of_the_mean_size": 0.2, "mean_absolute_difference_in_changes_between_members_as_percent_of_their_mean_size": 31.4}, "B2GP-PLYP-D3(BJ) against ωB97M-V": {"on_each_member's_sign": {"agree": 4, "disagree": 0}, "on_each_pair's_order": {"agree": 3, "disagree": 0, "too_close_to_tell": 3}, "mean_difference": -0.0325, "mean_absolute_difference_as_percent_of_the_mean_size": 0.5, "mean_absolute_difference_in_changes_between_members_as_percent_of_their_mean_size": 64.7}, "CCSD(T) against ωB97M-V": {"on_each_member's_sign": {"agree": 4, "disagree": 0}, "on_each_pair's_order": {"agree": 3, "disagree": 0, "too_close_to_tell": 3}, "mean_difference": -0.0675, "mean_absolute_difference_as_percent_of_the_mean_size": 0.8, "mean_absolute_difference_in_changes_between_members_as_percent_of_their_mean_size": 107.8}}}, {"quantity": "the threshold at 0 K of dissociative attachment, with the electron on what remains, in eV", "methods_and_checks": ["A threshold is the least energy that an electron has to bring for the parts at rest, with no barrier or resonance calculated, and a negative one means that the step gives out energy. Single points in PySCF, in a triple-zeta basis with diffuse functions (quadruple zeta for CCSD(T)), on ωB97X-D3(BJ) structures, with a shared spin–orbit shift and, unless the value is vertical, zero-point energy. A member may never have been made. Each ion has the lowest form that any start reached. Other isomers weren't searched for, and may lie lower. Thresholds of attachment aren't checked against measurements."], "members": [{"member": "e⁻ + WF3Cl → WF3⁻ + Cl", "note": "The triplet of WF3Cl lies too close to its singlet to be sure of its spin.", "ωB97M-V": 2.64, "PBE0-D3(BJ)": 2.62, "r²SCAN-D4": 2.91, "B2GP-PLYP-D3(BJ)": 2.64, "CCSD(T)": 2.51}, {"member": "e⁻ + WF2Cl2 → WF2Cl⁻ + Cl", "ωB97M-V": 2.39, "PBE0-D3(BJ)": 2.55, "r²SCAN-D4": 2.68, "B2GP-PLYP-D3(BJ)": 2.41, "CCSD(T)": 2.22}, {"member": "e⁻ + WFCl3 → WFCl2⁻ + Cl", "note": "The triplet of WFCl2⁻ lies too close to its quintet to be sure of its spin.", "ωB97M-V": 2.3, "PBE0-D3(BJ)": 2.34, "r²SCAN-D4": 2.54, "B2GP-PLYP-D3(BJ)": 2.43, "CCSD(T)": 2.18}, {"member": "e⁻ + WCl4 → WCl3⁻ + Cl", "ωB97M-V": 1.96, "PBE0-D3(BJ)": 2.06, "r²SCAN-D4": 2.29, "B2GP-PLYP-D3(BJ)": 2.17, "CCSD(T)": 1.88}], "agreement": {"margin": 0.05, "all methods": {"on_each_member's_sign": {"agree": 4, "disagree": 0}, "on_each_pair's_order": {"agree": 5, "disagree": 0, "too_close_to_tell": 1}}, "PBE0-D3(BJ) against ωB97M-V": {"on_each_member's_sign": {"agree": 4, "disagree": 0}, "on_each_pair's_order": {"agree": 6, "disagree": 0}, "mean_difference": 0.07, "mean_absolute_difference_as_percent_of_the_mean_size": 3.4, "mean_absolute_difference_in_changes_between_members_as_percent_of_their_mean_size": 28.2}, "r²SCAN-D4 against ωB97M-V": {"on_each_member's_sign": {"agree": 4, "disagree": 0}, "on_each_pair's_order": {"agree": 6, "disagree": 0}, "mean_difference": 0.283, "mean_absolute_difference_as_percent_of_the_mean_size": 12.2, "mean_absolute_difference_in_changes_between_members_as_percent_of_their_mean_size": 13.6}, "B2GP-PLYP-D3(BJ) against ωB97M-V": {"on_each_member's_sign": {"agree": 4, "disagree": 0}, "on_each_pair's_order": {"agree": 5, "disagree": 0, "too_close_to_tell": 1}, "mean_difference": 0.09, "mean_absolute_difference_as_percent_of_the_mean_size": 3.9, "mean_absolute_difference_in_changes_between_members_as_percent_of_their_mean_size": 34.7}, "CCSD(T) against ωB97M-V": {"on_each_member's_sign": {"agree": 4, "disagree": 0}, "on_each_pair's_order": {"agree": 5, "disagree": 0, "too_close_to_tell": 1}, "mean_difference": -0.125, "mean_absolute_difference_as_percent_of_the_mean_size": 5.4, "mean_absolute_difference_in_changes_between_members_as_percent_of_their_mean_size": 13.1}}}]}